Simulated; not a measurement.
{"material": "amorphous SiO₂/largely crystalline HfO₂ with an oxide layer of 75% U and 25% Te", "family": "dipole layers between amorphous silica and largely crystalline hafnia", "design": {"dopant": "Te", "codopant": "U", "share": 75}, "added_cations_1e14_per_cm2": {"Te": 1.81, "U": 5.44}, "method": "Learned potentials made this structure. NEP89 quenched the two films, and PET-MAD relaxed them, and then, with every mass set to 25 u, melted the middle of the stack at 5000 K, held it at 3200 K for 4.5 ps, cooled it to 1400 K in 9 ps and then to 100 K, and relaxed it. r²SCAN at 500 eV (PAW, Γ point, dipole correction) then relaxed it for up to 12 steps, towards 0.12 eV/Å. Atoms tagged 0 stayed where the potentials put them, and those tagged 2 moved as one body. The undoped stacks' and crystalline oxides' values were calculated beforehand in the DFT code, with the same PAW files. A threshold shift is the vacuum step of a blank, which is the same stack with a layer of HfO₂, less this stack's.", "check_against_measurements": "This method missed its check: for six elements, differences between mean shifts were 0.32 V off, where 0.25 was allowed and predicting no change gives 0.44. That supports a large change's direction, and not its size. The other quantities are unchecked. No measured shift was compared for Te. No measured shift was compared for U.", "limits": "There is no silicon channel, gate metal or fixed charge, and the layer was put at the interface by hand. The potentials have no explicit long-range electrostatics. PET-MAD's energies favour large dipoles more than r²SCAN's do, so it probably exaggerates differences between layers. The slab's free faces can set its gap. The melt's height is fixed by an assumed volume for each oxide, which the added thickness mostly repeats.", "note": "This is one small glass. Its step scatters from glass to glass by 0.6 to 1.2 V, depending on the layer, so only the mean of many is a prediction. A state's shares are as the DFT code divides it among the atoms, and another division would give other shares.", "zero_of_the_shifts": "The blank only adds HfO₂ to HfO₂, which should shift nothing, yet its vacuum step lies 0.26 ± 0.05 V from that of the stack with no layer, for an unknown cause. So the zero of these shifts is unsure by about that much, and those from the blank were mostly more negative than the measured ones.", "threshold_shift_of_all_cells_V": {"mean": -0.305, "standard_error": 0.071, "cells": 121, "mean_from_the_stack_with_no_layer": -0.029}, "r2SCAN": {"vacuum_step_hafnia_less_silica_eV": -0.675, "slab_gap_eV": 1.245, "highest_filled_state_shares": {"Si": 0.0, "O": 0.95, "Hf": 0.05, "U": 0.0, "Te": 0.0}, "lowest_empty_state_shares": {"Si": 0.0, "O": 0.08, "Hf": 0.0, "U": 0.92, "Te": 0.0}, "threshold_shift_V": -1.346, "largest_force_left_eV_per_angstrom": 0.256, "dopants": {"Te": {"effective_coordination_number": 3.69, "oxygen_bond_angstrom": 1.953, "share_of_its_oxygens_on_Si": 0.0, "share_of_its_oxygens_on_Hf": 0.88}, "U": {"effective_coordination_number": 4.67, "oxygen_bond_angstrom": 2.02, "share_of_its_oxygens_on_Si": 0.23, "share_of_its_oxygens_on_Hf": 0.6}}, "Si_O_Si_bridges": 41, "oxygens_on_one_Si": 14, "O_O_bonds": 0}, "structure_from_the_learned_potentials": {"cell_angstrom": [10.5, 10.5, 30.0], "elements": "Si O O Si O O Si O O O O O O O O O O O Si Si O Si O O O O Si Si O O Si O O Si Si O Si O Si Si O O O O Si Si O O O O O O O Si Si O O O Si Si Si O O Si O O O Si O O O Si O Hf Hf O Hf O O O Hf O O Hf O O O O O O Hf Hf Hf O O O O Hf O Hf Hf O O Hf Hf O O Hf O Hf Hf O Hf O Hf O Hf O O O O O Hf O O Hf O O O Hf O O O O O O O O O O O Hf O Hf O O U O O O Te U O U O O O O U O Te O O O U O O O O O U O O O", "tags": "110110010111001001101111011001000100010100000111100100100011011010001010111222122112212221121211222211121221122221121111221122121121211221221112111111111111111111111111111111", "positions_angstrom": [[4.574, 0.123, 11.302], [3.542, 6.632, 9.624], [6.627, 9.704, 5.218], [9.165, 0.289, 10.358], [7.533, 6.425, 12.04], [6.718, 4.893, 7.412], [4.509, 2.993, 8.125], [5.894, 2.913, 8.97], [7.6, 8.615, 7.51], [3.708, 0.453, 16.523], [5.232, 5.665, 11.208], [7.942, 9.932, 9.709], [5.556, 5.339, 5.075], [1.045, 4.351, 5.735], [4.307, 10.037, 9.757], [8.348, 3.036, 8.075], [1.243, 9.675, 5.349], [7.419, 4.856, 9.926], [1.244, 4.222, 11.794], [0.204, 8.68, 6.125], [3.088, 6.98, 12.283], [5.38, 4.265, 17.307], [3.673, 1.44, 11.634], [1.437, 7.914, 10.038], [4.457, 6.346, 7.194], [8.858, 0.671, 11.913], [3.653, 5.994, 11.125], [7.862, 9.688, 6.295], [9.864, 2.401, 6.038], [0.269, 3.876, 10.529], [4.021, 10.445, 8.234], [7.293, 3.114, 5.627], [2.915, 6.08, 5.102], [0.45, 2.576, 9.559], [3.371, 5.82, 8.257], [4.822, 3.277, 6.545], [7.117, 3.914, 8.656], [10.454, 9.809, 10.285], [1.555, 5.878, 5.991], [6.71, 6.103, 10.705], [3.652, 4.265, 8.674], [3.831, 10.454, 5.114], [1.917, 5.953, 7.572], [3.85, 1.557, 8.324], [6.113, 4.17, 6.073], [2.076, 1.506, 11.817], [6.704, 7.44, 9.748], [0.488, 5.244, 12.825], [8.961, 10.277, 14.629], [1.891, 1.73, 5.967], [5.171, 9.845, 7.253], [1.566, 1.631, 10.265], [8.015, 0.734, 6.783], [0.844, 2.901, 6.472], [7.376, 7.364, 13.358], [9.223, 9.119, 5.617], [2.683, 10.059, 7.399], [0.941, 3.118, 8.085], [0.158, 8.512, 9.298], [7.829, 8.407, 9.099], [2.395, 0.167, 5.912], [2.66, 4.726, 11.221], [7.421, 8.907, 12.907], [8.362, 2.306, 6.604], [3.924, 9.416, 12.136], [4.749, 7.971, 5.195], [0.517, 7.113, 5.734], [4.431, 6.442, 5.58], [9.268, 7.667, 9.367], [0.293, 8.938, 7.732], [9.622, 1.629, 9.58], [5.069, 9.499, 5.654], [0.185, 7.968, 15.597], [5.459, 0.939, 17.457], [0.603, 2.156, 20.728], [3.633, 9.233, 23.106], [4.751, 7.485, 23.395], [6.116, 0.482, 24.867], [8.017, 8.482, 18.203], [3.632, 5.739, 23.106], [4.748, 0.484, 23.392], [8.18, 2.474, 14.496], [5.95, 2.761, 17.093], [7.414, 9.228, 24.496], [3.633, 2.236, 23.104], [10.048, 6.016, 19.44], [8.884, 5.731, 23.107], [6.16, 2.228, 22.909], [8.558, 0.478, 24.917], [6.164, 9.693, 16.614], [1.45, 5.427, 20.305], [2.166, 9.232, 24.499], [5.467, 5.632, 20.605], [3.309, 3.986, 24.919], [5.244, 8.266, 18.871], [1.348, 2.587, 16.68], [8.558, 3.976, 24.916], [4.748, 3.987, 23.392], [8.563, 7.48, 24.923], [7.411, 2.227, 24.493], [3.176, 7.484, 18.77], [3.955, 1.637, 18.779], [3.75, 4.349, 16.927], [2.163, 2.234, 24.494], [0.348, 10.006, 14.367], [0.867, 3.984, 24.868], [8.885, 9.228, 23.106], [1.096, 9.348, 20.741], [7.296, 6.487, 20.319], [10.002, 7.48, 23.398], [9.998, 3.979, 23.393], [0.914, 9.223, 22.915], [7.414, 5.729, 24.496], [10.161, 0.382, 21.263], [5.885, 9.305, 20.738], [3.315, 7.486, 24.925], [3.794, 2.121, 20.736], [4.859, 0.418, 21.274], [10.13, 7.818, 21.384], [2.204, 0.798, 20.941], [6.162, 9.226, 22.911], [6.121, 7.48, 24.869], [1.706, 4.598, 16.874], [4.898, 3.802, 21.273], [6.117, 3.983, 24.867], [2.163, 5.735, 24.498], [10.485, 4.745, 15.708], [0.91, 2.228, 22.911], [6.051, 0.683, 14.556], [2.122, 8.661, 11.771], [6.161, 5.73, 22.91], [1.935, 7.503, 20.454], [0.911, 5.728, 22.913], [1.792, 6.123, 18.181], [2.469, 9.404, 18.853], [3.309, 0.486, 24.917], [8.883, 2.227, 23.103], [6.482, 0.338, 19.11], [0.872, 7.479, 24.874], [0.868, 0.484, 24.868], [2.255, 3.475, 20.69], [8.873, 7.538, 19.927], [1.066, 10.327, 16.188], [9.999, 0.478, 23.393], [1.583, 2.842, 12.582], [2.158, 5.883, 15.283], [4.364, 6.093, 15.07], [0.227, 1.639, 14.44], [6.011, 7.167, 14.223], [6.077, 0.559, 11.647], [9.163, 4.135, 19.307], [7.395, 0.486, 13.351], [4.38, 4.804, 13.837], [8.666, 0.143, 19.118], [1.516, 0.153, 12.577], [0.548, 3.879, 18.854], [8.874, 3.393, 17.278], [3.559, 5.798, 19.895], [9.673, 2.511, 15.749], [10.21, 4.065, 21.178], [6.403, 8.0, 17.291], [10.188, 9.185, 19.235], [4.088, 7.32, 16.652], [8.772, 0.767, 17.355], [0.213, 6.503, 14.433], [8.68, 6.903, 14.229], [0.675, 1.097, 18.852], [9.067, 2.199, 19.824], [7.886, 9.403, 20.65], [4.945, 7.592, 21.287], [2.144, 0.738, 17.628], [5.988, 5.242, 16.171], [0.74, 8.311, 13.183], [5.78, 4.831, 18.759]]}, "structure_after_r2SCAN": {"cell_angstrom": [10.5, 10.5, 30.0], "elements": "Si O O Si O O Si O O O O O O O O O O O Si Si O Si O O O O Si Si O O Si O O Si Si O Si O Si Si O O O O Si Si O O O O O O O Si Si O O O Si Si Si O O Si O O O Si O O O Si O Hf Hf O Hf O O O Hf O O Hf O O O O O O Hf Hf Hf O O O O Hf O Hf Hf O O Hf Hf O O Hf O Hf Hf O Hf O Hf O Hf O O O O O Hf O O Hf O O O Hf O O O O O O O O O O O Hf O Hf O O U O O O Te U O U O O O O U O Te O O O U O O O O O U O O O", "tags": "110110010111001001101111011001000100010100000111100100100011011010001010111222122112212221121211222211121221122221121111221122121121211221221112111111111111111111111111111111", "positions_angstrom": [[4.581, 0.012, 11.29], [3.536, 6.59, 9.663], [6.627, 9.704, 5.218], [9.142, 0.276, 10.361], [7.671, 6.363, 11.99], [6.718, 4.893, 7.412], [4.509, 2.993, 8.125], [5.886, 2.934, 8.988], [7.6, 8.615, 7.51], [3.885, -0.23, 16.232], [5.333, 5.57, 11.14], [7.907, 9.923, 9.729], [5.556, 5.339, 5.075], [1.045, 4.351, 5.735], [4.342, 9.99, 9.737], [8.348, 3.036, 8.075], [1.243, 9.675, 5.349], [7.519, 4.841, 9.898], [1.313, 4.121, 11.738], [0.204, 8.68, 6.125], [3.226, 6.782, 12.335], [5.62, 3.823, 17.02], [3.691, 1.341, 11.581], [1.393, 7.894, 10.129], [4.457, 6.346, 7.194], [8.91, 0.571, 11.948], [3.749, 5.85, 11.108], [7.862, 9.688, 6.295], [9.864, 2.401, 6.038], [0.307, 3.851, 10.497], [4.021, 10.445, 8.234], [7.293, 3.114, 5.627], [2.915, 6.08, 5.102], [0.431, 2.549, 9.529], [3.371, 5.82, 8.257], [4.822, 3.277, 6.545], [7.117, 3.914, 8.656], [10.434, 9.834, 10.208], [1.555, 5.878, 5.991], [6.803, 6.07, 10.678], [3.652, 4.265, 8.674], [3.831, 10.454, 5.114], [1.917, 5.953, 7.572], [3.85, 1.557, 8.324], [6.113, 4.17, 6.073], [2.094, 1.409, 11.692], [6.724, 7.422, 9.757], [0.571, 5.189, 12.736], [8.985, 10.256, 14.625], [1.891, 1.73, 5.967], [5.171, 9.845, 7.253], [1.576, 1.581, 10.162], [8.015, 0.734, 6.783], [0.844, 2.901, 6.472], [7.508, 7.206, 13.364], [9.223, 9.119, 5.617], [2.683, 10.059, 7.399], [0.941, 3.118, 8.085], [0.16, 8.507, 9.302], [7.831, 8.404, 9.094], [2.395, 0.167, 5.912], [2.754, 4.584, 11.201], [7.468, 8.788, 13.016], [8.362, 2.306, 6.604], [3.944, 9.3, 12.121], [4.749, 7.971, 5.195], [0.517, 7.113, 5.734], [4.431, 6.442, 5.58], [9.268, 7.666, 9.368], [0.293, 8.938, 7.732], [9.573, 1.652, 9.627], [5.069, 9.499, 5.654], [0.283, 7.033, 16.062], [5.692, 0.423, 16.942], [0.856, 1.705, 20.357], [3.9, 8.788, 22.756], [5.017, 7.04, 23.045], [6.382, 0.037, 24.517], [8.284, 8.062, 17.862], [3.898, 5.294, 22.757], [5.015, 0.039, 23.042], [8.132, 2.258, 14.272], [6.117, 2.304, 16.87], [7.681, 8.782, 24.146], [3.9, 1.791, 22.755], [10.308, 5.532, 19.156], [9.15, 5.286, 22.757], [6.426, 1.783, 22.559], [8.825, 0.033, 24.568], [6.417, 9.098, 16.234], [1.744, 5.036, 20.102], [2.432, 8.787, 24.15], [5.758, 5.193, 20.308], [3.576, 3.541, 24.569], [5.513, 7.812, 18.556], [1.891, 2.047, 16.489], [8.825, 3.531, 24.567], [5.015, 3.542, 23.043], [8.83, 7.035, 24.574], [7.677, 1.782, 24.143], [3.472, 6.994, 18.518], [4.181, 1.112, 18.388], [3.992, 3.965, 16.666], [2.429, 1.789, 24.145], [0.366, 10.037, 14.106], [1.133, 3.539, 24.519], [9.152, 8.782, 22.756], [1.343, 8.9, 20.41], [7.556, 6.133, 19.979], [10.269, 7.034, 23.048], [10.265, 3.534, 23.044], [1.18, 8.778, 22.566], [7.68, 5.284, 24.146], [10.415, -0.069, 20.908], [6.138, 8.856, 20.407], [3.581, 7.041, 24.576], [4.066, 1.673, 20.342], [5.117, -0.026, 20.899], [10.387, 7.374, 21.03], [2.452, 0.369, 20.538], [6.428, 8.781, 22.562], [6.388, 7.035, 24.519], [1.933, 4.057, 16.716], [5.164, 3.338, 20.909], [6.383, 3.538, 24.517], [2.429, 5.29, 24.149], [10.635, 4.212, 15.614], [1.176, 1.783, 22.561], [6.065, 0.558, 14.749], [2.199, 8.431, 11.872], [6.427, 5.284, 22.561], [2.229, 7.057, 20.217], [1.178, 5.283, 22.563], [2.082, 5.564, 18.032], [2.676, 8.894, 18.558], [3.576, 0.04, 24.567], [9.149, 1.782, 22.753], [6.746, -0.162, 18.67], [1.138, 7.034, 24.524], [1.134, 0.039, 24.518], [2.492, 3.035, 20.244], [9.167, 7.11, 19.55], [1.192, 9.88, 15.818], [10.266, 0.033, 23.044], [1.594, 2.717, 12.503], [2.274, 5.387, 15.118], [4.503, 5.659, 14.85], [0.273, 1.62, 14.393], [6.131, 6.863, 14.14], [6.071, 0.42, 11.736], [9.342, 3.742, 19.165], [7.392, 0.357, 13.394], [4.516, 4.412, 13.577], [8.881, -0.251, 18.855], [1.536, 0.032, 12.408], [0.571, 3.306, 18.415], [8.661, 3.194, 17.022], [3.85, 5.355, 19.678], [9.566, 2.271, 15.685], [10.486, 3.632, 20.852], [6.688, 7.474, 17.01], [10.424, 8.761, 18.895], [4.26, 6.834, 16.447], [8.975, 0.49, 17.11], [0.33, 6.156, 14.506], [8.817, 6.787, 14.25], [0.844, 0.635, 18.507], [9.254, 1.776, 19.58], [8.146, 8.985, 20.322], [5.194, 7.16, 20.947], [2.368, 0.206, 17.347], [6.18, 4.755, 15.812], [0.913, 8.157, 13.419], [6.054, 4.47, 18.425]]}, "run_times": ["melt and quench of 2 cells with the learned potential PET-MAD, 64 runs (174 atoms): 2,227 to 6,177 s each on 4 vCPUs (AMD EPYC, Intel Xeon).", "r²SCAN relaxation, 127 runs (174 atoms): 573 to 6,241 s each on 16 vCPUs (AMD EPYC, Intel Xeon).", "HSE06 single point, 4 runs (174 atoms): 844 to 1,177 s each on 16 vCPUs (AMD EPYC)."]}